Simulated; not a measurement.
{"property": "formation energy and charge levels of a defect in a 2D semiconductor or insulator", "host": "monolayer SnS (puckered)", "formula": "SnS", "defect": "As on a site of S", "symbol": "As_S", "series": ["Atoms on a site of S, in monolayer SnS, with what is put in changing", "Monolayers with As on the site of an anion, with the host changing"], "method": "Plane-wave PAW DFT in our DFT code, on a free-standing monolayer that repeats only in its plane, with no symmetry and no vibrations. r²SCAN+rVV10 made 70 rough relaxations in a cell of 48 sites at one k-point, from different sites, remade bonds, random moves and net spins, and from the lowest neutral shapes among 120 relaxations in a learned potential. The search had no starts from the learned potential PET-MAD. In 3,051 other cases its starts gave a neutral form over 0.1 eV (4% of a typical gap) below the other first starts' in 1.0%, and such a form of another defect in 2.4%. That test covered only neutral states. r²SCAN+rVV10 relaxed the lowest few at each charge in the main cell of 100 sites at Γ, and HSE06, which has no dispersion here, relaxed the lowest few of those, and each charge's shape at the next. r²SCAN+rVV10 also tried HSE06's lowest. rev-vdW-DF2 relaxed only r²SCAN+rVV10's lowest, or failing that HSE06's. Each of these three functionals has its own lattice, which is held. Forces were brought under 0.025 eV/Å. The charges from −2 to +2 were tried. The screened hybrid is a single point on HSE06's structure. It is r²SCAN with a share of exact exchange that follows the sheet's calculated screening, from 10% at short range to 100% at long range. Spin–orbit coupling is only in the values that name it, which are single points with any moment along the normal. Each listed charge's lowest state in the main cell was tested by our DFT code's search for lower electronic states. A charged cell is corrected to a lone defect by our own form of the dielectric-slab correction (after Komsa and others, Phys. Rev. X 4, 031044), with r²SCAN+rVV10's static polarisabilities and the far atoms' potentials.", "lab_check_and_known_error": "This kind missed its lab check for levels, sites and ionisation energies, and passed it for the type of doping. The levels were measured by tunnelling in Mo and W dichalcogenides on substrates, while these sheets are free, and are themselves uncertain by 0.1 to 0.35 eV. With spin–orbit shifts added, HSE06's one-electron levels missed 21 measured depths by 0.30 eV on average (14% of the gap, against a mark of 10%), mostly by being shallower, and ordered 87% of clearly different pairs rightly. Its charge transition levels missed 12 by 0.29 eV (15%), the screened hybrid's by 0.27 (14%), and both ordered only 55% rightly. HSE06 had the measured type of doping in 24 of 26 cases, and the site, shape or spin in 10 of 14, some of them measured on thicker crystals, and two hosts' ionisation energies missed by 3% on average. Before doubtful measurements were set aside those were 25 of 29, 10 of 15 and, for three hosts, 6%. No formation energy was checked against a measurement. In r²SCAN+rVV10, and mostly in Mo and W dichalcogenides, a cell about twice as large moved formation energies and levels by 0.02 eV on average (under 1% of the mean energy or gap), though a shallow carrier's can move by 0.2. In that functional VASP repeated 49 formation energies to 0.02 eV on average (0.7% of their mean size), and 99 levels to under 0.01 eV (0.3% of the gap). In 59 cases from across this kind, a search with three times the starts found an HSE06 state that was over 0.1 eV lower (4% of a typical gap) at 10 of 195 charges, by up to 0.85 eV, though at none in a Mo or W dichalcogenide.", "definitions": "A defect counts as named while its guests stay near their sites and no other atom leaves its own by most of a bond. Other defects of the same atoms, such as swaps, weren't searched in full. Charge transition levels are thermodynamic, between the lowest shapes and spins found at each charge, and include the weakly screened energy of charging a sheet in vacuum. Of the band gaps, only the screened hybrid's and G₀W₀'s have that energy too, so a level just beyond another method's edge (a negative depth) can be inside a free sheet's gap. The screened hybrid's depths can be a few tenths of an eV too large, as its gap is mostly wider than G₀W₀'s and lacks spin–orbit coupling. A substrate or a dielectric would narrow the gap, and make donors and acceptors shallower. A carrier spreads over the cell if its mean weight on the outer half of the atoms is over 60% of that on all. A charge that is only such a carrier isn't counted, and a method that doesn't hold a charge has no value for its levels. A defect that is positive at mid-gap acts as a donor, and one that is negative as an acceptor, while a neutral one may still be a deep trap. There two charges are given where a level lies within 0.1 eV, and a neutral defect's spread carrier counts as given up. The screening length is 2π times the in-plane polarisability. One-electron levels are Kohn–Sham eigenvalues above that method's valence band, aligned by the far atoms with no charge correction. They're among the ten bands on either side of the last filled one, less those that spread over the cell. Without spin or spin–orbit coupling each holds two electrons. HSE06's solid reservoirs have r²SCAN+rVV10's cells, which are scaled to its own minimum unless they hold layers, chains or molecules. In a limit that is rich in one of the host's elements, the monolayer sets the other's, and no further compound is considered. A method in which the monolayer is unstable against its elements has no such limits. Heights count from the bent sheet, and nearest atoms are in Å from the defect's middle, with z along the normal. Moments are Hirshfeld's. A small v is a vacancy.", "notes": ["As_S(+2) is counted, in r²SCAN+rVV10 and the runs that start from it, with another shape. There: One As lies 0.50 Å outwards and 0.45 Å sideways from a site of S, with 4 Sn at 2.65, 2.88, 2.90 and 2.95 Å. From it, that site's other neighbours are 1 Sn at 3.30 Å. The sheet bends by 0.5 Å across the cell.", "As_S(+2) fits the model of its charge poorly, so its correction is less sure.", "As_S(+1) is counted, in r²SCAN+rVV10 and the runs that start from it, with another shape. There: One As lies 0.38 Å outwards and 0.46 Å sideways from a site of S, with 3 Sn at 2.63, 2.76 and 2.80 Å. From it, that site's other neighbours are 1 Sn at 3.26 Å. The sheet bends by 0.3 Å across the cell.", "At the charge -2, r²SCAN+rVV10 didn't hold a further electron at the defect.", "In the screened hybrid the charge +2 isn't listed as stable, since it's the lowest only at Fermi levels where the perfect sheet itself traps carriers, or within 0.05 eV of those."], "host_values": {"lattice_constants_Å": {"HSE06": [3.965, 4.439], "r²SCAN+rVV10": [3.959, 4.353], "rev-vdW-DF2": [4.053, 4.243]}, "bonds_in_HSE06_Å": {"Sn–S": [2.57, 2.66]}, "band_gap_eV": {"HSE06": 2.23, "screened hybrid": 3.08, "r²SCAN+rVV10": 1.87, "rev-vdW-DF2": 1.51, "r²SCAN+rVV10 with spin–orbit coupling": 1.79, "G₀W₀ from r²SCAN, on HSE06's structure": 3.07}, "valence_band_from_the_vacuum_eV": {"HSE06": -5.21, "screened hybrid": -5.67, "r²SCAN+rVV10": -4.95, "rev-vdW-DF2": -4.79, "r²SCAN+rVV10 with spin–orbit coupling": -4.96}, "static_screening_length_in_r²SCAN+rVV10_Å": 79.6, "carriers_trapped_by_the_perfect_sheet": {"about": "In the same cells and methods, the sheet with no defect was searched for a pair of holes or of electrons that traps itself, from joined atoms and broken bonds, and in HSE06 for a single carrier, from a few distortions. A positive depth means that they are lower trapped than in the band, and a negative one that the state is metastable. No barrier to trapping was calculated, and none of this was checked against a measurement.", "states": [{"carriers": "an electron", "structure_in_HSE06": "Of the host's atoms, these have drawn together: S–Sn from 3.37 to 2.67 Å. Of the host's atoms, these have drawn apart: S–Sn from 2.66 to 3.12 Å, S–Sn from 2.66 to 3.15 Å and S–Sn from 2.66 to 3.26 Å. The sheet bends by 0.3 Å across the cell. The largest moment is 0.31 μB, on Sn.", "transition": "(0/-1)", "below_the_conduction_band_eV": {"HSE06": -0.44, "screened hybrid": -0.01}}, {"carriers": "two electrons", "structure_in_HSE06": "Of the host's atoms, these have drawn together: S–Sn from 3.37 to 2.61 Å, S–Sn from 3.37 to 2.69 Å, S–Sn from 3.37 to 2.75 Å and Sn–Sn from 4.16 to 3.01 Å. Of the host's atoms, these have drawn apart: S–Sn from 2.66 to 3.18 Å, S–Sn from 2.66 to 3.24 Å and S–Sn from 2.66 to 3.52 Å. The sheet bends by 0.4 Å across the cell.", "transition": "(0/-2)", "below_the_conduction_band_eV": {"HSE06": -0.16, "screened hybrid": 0.28, "r²SCAN+rVV10": -0.3}}, {"carriers": "a hole", "structure_in_HSE06": "No bond is made or broken. The sheet bends by 0.2 Å across the cell. The largest moment is 0.32 μB, on Sn.", "transition": "(+1/0)", "above_the_valence_band_eV": {"HSE06": -0.15, "screened hybrid": 0.23}}, {"carriers": "two holes", "structure_in_HSE06": "Of the host's atoms, these have drawn together: S–Sn from 3.37 to 2.60 Å (×2). Of the host's atoms, these have drawn apart: S–Sn from 2.66 to 3.47 Å (×2). The sheet bends by 0.5 Å across the cell.", "transition": "(+2/0)", "above_the_valence_band_eV": {"HSE06": -0.08, "screened hybrid": 0.26, "r²SCAN+rVV10": -0.36}}]}, "formation_energy_eV_per_formula_unit": {"HSE06": -0.82, "r²SCAN+rVV10": -0.77, "rev-vdW-DF2": -0.83}}, "formation_energy_when_neutral_eV": {"from solid As (R-3m) and α-S": {"HSE06": 1.84, "r²SCAN+rVV10": 1.85, "rev-vdW-DF2": 1.85}, "on the two limits": "They are lower bounds, since a guest's own compounds with the host's elements may form first, which can raise them by several eV.", "Sn-rich, with As from solid As (R-3m)": {"HSE06": 1.02, "r²SCAN+rVV10": 1.08, "rev-vdW-DF2": 1.01}, "S-rich, with As from solid As (R-3m)": {"HSE06": 1.84, "r²SCAN+rVV10": 1.85, "rev-vdW-DF2": 1.85}}, "charge_with_the_Fermi_level_at_mid_gap": {"HSE06": "-1", "screened hybrid": "-1", "r²SCAN+rVV10": "-1", "rev-vdW-DF2": "-1"}, "charges_stable_within_the_gap": {"HSE06": [1, 0, -1], "screened hybrid": [1, 0, -1]}, "charge_transition_levels": [{"transition": "(+2/+1)", "caution": "Some of these results are doubtful; see the notes after them.", "from_the_vacuum_eV": {"HSE06": -5.42, "screened hybrid": -5.5, "r²SCAN+rVV10": -5.37, "rev-vdW-DF2": -5.22, "r²SCAN+rVV10 with spin–orbit coupling": -5.38}, "above_the_valence_band_eV": {"HSE06": -0.21, "screened hybrid": 0.17, "r²SCAN+rVV10": -0.42, "rev-vdW-DF2": -0.43, "r²SCAN+rVV10 with spin–orbit coupling": -0.42}, "below_the_conduction_band_eV": {"HSE06": 2.44, "screened hybrid": 2.91, "r²SCAN+rVV10": 2.29, "rev-vdW-DF2": 1.93, "r²SCAN+rVV10 with spin–orbit coupling": 2.21}, "notes_on_the_results": {"caution": ["In HSE06 and the screened hybrid the perfect sheet's own level for trapped holes is deeper than this one or within 0.2 eV of it, so in this step the defect holds them little better, if at all. At the charge +2, r²SCAN+rVV10 has another shape or spin than HSE06, and rev-vdW-DF2 starts from that. At the charge +1, r²SCAN+rVV10 has another shape or spin than HSE06, and rev-vdW-DF2 starts from that."]}}, {"transition": "(+1/0)", "caution": "Some of these results are doubtful; see the notes after them.", "from_the_vacuum_eV": {"HSE06": -4.59, "screened hybrid": -4.77, "r²SCAN+rVV10": -4.76, "rev-vdW-DF2": -4.63, "r²SCAN+rVV10 with spin–orbit coupling": -4.78}, "above_the_valence_band_eV": {"HSE06": 0.62, "screened hybrid": 0.9, "r²SCAN+rVV10": 0.19, "rev-vdW-DF2": 0.16, "r²SCAN+rVV10 with spin–orbit coupling": 0.18}, "below_the_conduction_band_eV": {"HSE06": 1.61, "screened hybrid": 2.18, "r²SCAN+rVV10": 1.68, "rev-vdW-DF2": 1.35, "r²SCAN+rVV10 with spin–orbit coupling": 1.6}, "notes_on_the_results": {"caution": ["At the charge +1, r²SCAN+rVV10 has another shape or spin than HSE06, and rev-vdW-DF2 starts from that."]}}, {"transition": "(0/-1)", "from_the_vacuum_eV": {"HSE06": -4.39, "screened hybrid": -4.45, "r²SCAN+rVV10": -4.36, "rev-vdW-DF2": -4.32, "r²SCAN+rVV10 with spin–orbit coupling": -4.37}, "above_the_valence_band_eV": {"HSE06": 0.82, "screened hybrid": 1.22, "r²SCAN+rVV10": 0.59, "rev-vdW-DF2": 0.47, "r²SCAN+rVV10 with spin–orbit coupling": 0.59}, "below_the_conduction_band_eV": {"HSE06": 1.41, "screened hybrid": 1.86, "r²SCAN+rVV10": 1.28, "rev-vdW-DF2": 1.04, "r²SCAN+rVV10 with spin–orbit coupling": 1.2}}], "agreement_of_the_methods": "HSE06, r²SCAN+rVV10 and rev-vdW-DF2 agree on the sign of the formation energy from the elements, and span 0.01 eV, or 1% of the largest. HSE06, screened hybrid, r²SCAN+rVV10 and rev-vdW-DF2 agree on its charge at mid-gap. From the vacuum, the 4 functionals' (+2/+1) levels span 0.28 eV, or 13% of HSE06's gap. From the vacuum, the 4 functionals' (+1/0) levels span 0.18 eV, or 8% of HSE06's gap. From the vacuum, the 4 functionals' (0/-1) levels span 0.13 eV, or 6% of HSE06's gap.", "states": [{"charge": 2, "method": "HSE06", "net_spin_μB": 1, "structure": "One As lies 0.25 Å inwards and 0.42 Å sideways from a site of S, with 1 S at 2.29 Å and 3 Sn at 2.75, 2.78 and 2.93 Å. Of the host's atoms, these have drawn together: S–Sn from 3.37 to 2.71 Å. Of the host's atoms, these have drawn apart: S–Sn from 2.66 to 3.79 Å. The sheet bends by 0.2 Å across the cell.", "largest_moments_μB": ["Sn 0.29", "As 0.22", "S 0.08", "S 0.06"], "Bader_charges_e": ["As -0.23"], "one_electron_levels_in_the_gap_eV": {"HSE06": ["0.17: up, filled, 49% on S, 39% on Sn, 12% on As", "0.92: down, empty, 44% on Sn, 36% on S, 20% on As"], "r²SCAN+rVV10 with spin–orbit coupling": ["0.09: filled", "0.53: empty", "1.04: empty", "1.08: empty"]}, "charge_correction_eV": 2.03, "nearest_atoms": ["As 0.00 0.00 0.70", "S 1.24 1.44 -0.58", "Sn -2.25 1.57 0.90", "Sn -0.25 -1.10 -1.85", "Sn 2.15 1.62 1.85", "Sn 1.75 -3.10 1.38", "Sn -2.17 -3.13 1.24", "S 1.82 -2.56 -1.15", "S -2.21 2.09 -1.54", "S -4.07 -0.23 0.85", "S -2.22 -2.72 -1.29", "S 3.90 -0.20 1.20"], "next_states_found": [{"higher_by_eV": {"HSE06": 0.03}, "net_spin_μB": 1, "structure": "One As lies 0.54 Å outwards and 0.59 Å sideways from a site of S, with 4 Sn at 2.62, 2.90 and 2.96 (×2) Å. From it, that site's other neighbours are 1 Sn at 3.52 Å. Of the host's atoms, these have drawn together: S–Sn from 3.37 to 2.79 Å. The sheet bends by 0.5 Å across the cell."}]}, {"charge": 1, "method": "HSE06", "net_spin_μB": 0, "structure": "One As lies 0.31 Å inwards and 0.33 Å sideways from a site of S, with 1 S at 2.33 Å and 3 Sn at 2.75 and 2.79 (×2) Å. Of the host's atoms, these have drawn together: S–Sn from 3.37 to 2.75 Å. Of the host's atoms, these have drawn apart: S–Sn from 2.66 to 3.77 Å. The sheet bends by 0.2 Å across the cell.", "Bader_charges_e": ["As -0.39"], "one_electron_levels_in_the_gap_eV": {"HSE06": ["0.09: filled, 50% on S, 39% on Sn, 11% on As"], "r²SCAN+rVV10 with spin–orbit coupling": ["0.04 (×2): filled", "1.06 (×2): empty"]}, "charge_correction_eV": 0.51, "nearest_atoms": ["As 0.00 0.00 0.71", "S 1.26 1.48 -0.57", "Sn -0.15 -1.04 -1.84", "Sn 2.11 1.40 1.87", "Sn -2.21 1.57 1.40", "Sn -2.10 -3.01 1.20", "Sn 1.81 -3.00 1.27", "S -2.23 2.10 -1.12", "S 1.91 -2.56 -1.26", "S -2.17 -2.64 -1.33", "S -4.07 -0.32 0.93", "S 3.94 -0.27 1.14"], "next_states_found": [{"higher_by_eV": {"HSE06": 0.03}, "net_spin_μB": 0, "structure": "One As lies 0.46 Å outwards and 0.60 Å sideways from a site of S, with 3 Sn at 2.60, 2.78 and 2.81 Å. From it, that site's other neighbours are 1 Sn at 3.52 Å. The sheet bends by 0.3 Å across the cell."}, {"higher_by_eV": {"HSE06": 0.48}, "net_spin_μB": 2, "structure": "One As lies 0.10 Å outwards and 0.08 Å sideways from a site of S, with 3 Sn at 2.71, 2.74 and 2.81 Å. The sheet bends by 0.2 Å across the cell."}]}, {"charge": 0, "method": "HSE06", "net_spin_μB": 1, "structure": "One As lies 0.10 Å sideways from a site of S, with 3 Sn at 2.69 and 2.76 (×2) Å. The sheet bends by 0.2 Å across the cell.", "largest_moments_μB": ["As 0.38", "Sn 0.10", "Sn 0.09", "Sn 0.09"], "Bader_charges_e": ["As -0.78"], "one_electron_levels_in_the_gap_eV": {"HSE06": ["0.20: up, filled, 46% on S, 38% on Sn, 17% on As", "0.09: down, filled, 47% on S, 41% on Sn, 12% on As", "0.93: down, empty, 40% on Sn, 32% on As, 28% on S"], "r²SCAN+rVV10 with spin–orbit coupling": ["0.16: filled", "0.54: empty"]}, "nearest_atoms": ["As 0.00 0.00 1.04", "Sn 0.00 -0.45 -1.61", "Sn 2.07 1.75 1.58", "Sn -2.06 1.76 1.58", "Sn -1.91 -2.49 1.22", "Sn 1.93 -2.50 1.23", "S 1.99 2.30 -0.94", "S -1.98 2.31 -0.95", "S 2.01 -2.13 -1.29", "S -2.01 -2.13 -1.29"], "next_states_found": [{"higher_by_eV": {"HSE06": 0.06}, "net_spin_μB": 1, "structure": "One As lies 0.35 Å outwards and 0.12 Å sideways from a site of S, with 3 Sn at 2.66, 2.74 and 2.76 Å."}]}, {"charge": -1, "method": "HSE06", "net_spin_μB": 0, "structure": "One As lies 0.13 Å outwards and 0.24 Å sideways from a site of S, with 3 Sn at 2.67 and 2.73 (×2) Å.", "Bader_charges_e": ["As -0.98"], "one_electron_levels_in_the_gap_eV": {"HSE06": ["0.23: filled, 42% on Sn, 41% on S, 17% on As", "0.33: filled, 41% on Sn, 34% on S, 25% on As"], "r²SCAN+rVV10 with spin–orbit coupling": ["0.14 (×2): filled", "0.26 (×2): filled"]}, "charge_correction_eV": 0.52, "nearest_atoms": ["As 0.00 0.00 1.28", "Sn 0.00 -0.29 -1.38", "Sn 1.99 1.84 1.61", "Sn -1.99 1.84 1.61", "Sn -1.94 -2.40 1.51", "Sn 1.95 -2.40 1.50", "S 1.99 2.41 -0.92", "S -1.99 2.41 -0.92", "S -2.04 -2.05 -1.03", "S 2.04 -2.05 -1.03"]}], "lowest_neutral_shapes_of_the_search": [{"method": "r²SCAN+rVV10, roughly, in the small cell", "above_the_lowest_eV": 0.0, "net_spin_μB": 1, "structure": "One As lies 0.08 Å sideways from a site of S, with 3 Sn at 2.69 and 2.76 (×2) Å."}, {"method": "r²SCAN+rVV10, roughly, in the small cell", "above_the_lowest_eV": 0.09, "net_spin_μB": 1, "structure": "One As lies 0.25 Å outwards and 0.12 Å sideways from a site of S, with 3 Sn at 2.66, 2.72 and 2.76 Å."}], "run_times": ["r²SCAN+rVV10 single point in our DFT code (48 atoms): 20 s on 4 vCPUs (AMD EPYC).", "r²SCAN+rVV10 rough relaxations of the search, up to eight in turn, in our DFT code, 18 runs (48 atoms): 55 to 2,776 s each on 4 vCPUs (AMD EPYC 9755).", "relaxations with a learned potential, and not DFT (48 atoms): 7 s on one shared H100.", "r²SCAN+rVV10 single point in our DFT code, 6 runs (100 atoms): 27 to 159 s each on 16 vCPUs (AMD EPYC, AMD EPYC 9755, Intel Xeon Platinum 8488C).", "r²SCAN+rVV10 relaxation in our DFT code, 12 runs (100 atoms): 93 to 547 s each on 16 vCPUs (AMD EPYC 9755, Intel Xeon 6975P-C).", "HSE06 single point in our DFT code (100 atoms): 14 s on one H100.", "HSE06 relaxation in our DFT code, 14 runs (100 atoms): 13 to 30 s each on one H100.", "HSE06 search for a lower electronic state in our DFT code, 6 runs (100 atoms): 27 to 38 s each on one H100.", "r²SCAN+rVV10 search for a lower electronic state in our DFT code, 7 runs (100 atoms): 176 to 322 s each on 16 vCPUs (AMD EPYC 9755).", "screened hybrid single point in our DFT code (100 atoms): 29 s on one H100.", "screened hybrid single point with a search for a lower electronic state in our DFT code, 4 runs (100 atoms): 39 to 89 s each on one H100.", "rev-vdW-DF2 single point in our DFT code (100 atoms): 29 s on 16 vCPUs (AMD EPYC).", "rev-vdW-DF2 relaxation with a search for a lower electronic state in our DFT code, 4 runs (100 atoms): 123 to 306 s each on 16 vCPUs (AMD EPYC 9755).", "r²SCAN+rVV10 spin–orbit single point in our DFT code (100 atoms): 15 s on one H200.", "r²SCAN+rVV10 spin–orbit single point with a search for a lower electronic state in our DFT code, 4 runs (100 atoms): 12 to 29 s each on one H100."]}